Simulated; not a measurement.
{"material": "amorphous Ta₂Zr₂O₉ on Si", "family": "amorphous insulators on silicon, germanium and other cubic channels", "design": {"channel": "Si", "host": "Zr", "guest": "Ta", "share": 0.5, "nitrogen": 0}, "what": "one cell of amorphous Ta₂Zr₂O₉", "formula": "Ta16Zr16O72", "method": "Quenched from the melt with the learned potential PET-MAD, which also gave the vibrations, and relaxed with its cell in r²SCAN (our DFT code). The gap with vibrations is from one snapshot, so its difference from the gap at rest is noisy. A gap is at Γ. It passes over one filled level for every 20 anions, and up to as many empty ones that are spread over fewer than ten atoms. The optical permittivity is from r²SCAN in VASP.", "check_against_measurements": {"summary": "This method failed its check, against internal photoemission from one group on 12 channels and photoemission from seven groups on silicon. Between channels, a change in the insulator's conduction edge over the channel's valence edge was 0.68 eV off (root mean square), where 0.5 was allowed and predicting no change gives 0.70. A change of insulator was 0.69 eV off for electrons, against 0.64, and 0.87 for holes, against 0.92. Without silica, both were about twice as far off as predicting no change. Against internal photoemission, the conduction edges of insulators other than silica lay 0.5 eV too low on silicon, on average, and 0.5 eV too high on germanium. Barriers for holes were 0.7 eV too high on average, and Al₂O₃'s and HfO₂'s on silicon 0.9 to 2.3 eV too high. Nine of the alloy channels weren't compared, SiGe among them. The channel's gap, which the barrier for electrons subtracts, is unchecked, as are the density, the permittivity and the bonds.", "properties": {}}, "caveats": ["By our own rule, a cell is partly crystallised if its cations' strongest Bragg peak is over half a perfect crystal's. Glassy ones have 0.15 to 0.4 of it, and some lie between.", "The hybrid's gaps of these glasses can miss those of real films by about 2 eV either way. Silica's is 9.9 eV against a measured 8.9 (Afanas'ev and Stesmans, 2000)."], "quench_ps": 13.8, "partly_crystallised": false, "density_g_cm3": 6.001, "optical_permittivity_zz": 3.851, "gap_ev": {"r2scan": 4.069, "hse06": 5.139, "dielectric_dependent_pbe0": 5.997, "dielectric_dependent_pbe0_with_vibrations": 5.398}, "cations": {"Ta": {"anions_around": 5.625, "median_bond_angstrom": 1.968}, "Zr": {"anions_around": 6.125, "median_bond_angstrom": 2.122}}, "largest_force_left_ev_angstrom": 0.042, "structure_from_learned_potential": {"lattice_angstrom": [[11.621, 0.0, 0.0], [0.0, 11.621, 0.0], [0.0, 0.0, 11.621]], "sites_fractional": [["Ta", 0.0486, 0.5828, 0.488], ["Ta", 0.9157, 0.1675, 0.3931], ["O", 0.4554, 0.0082, 0.5686], ["O", 0.8842, 0.9792, 0.602], ["O", 0.183, 0.9639, 0.6254], ["O", 0.7048, 0.5701, 0.5983], ["O", 0.4028, 0.7999, 0.1655], ["Zr", 0.0143, 0.8535, 0.1315], ["O", 0.0381, 0.7047, 0.0518], ["O", 0.3071, 0.1726, 0.9618], ["Ta", 0.5137, 0.9107, 0.1283], ["O", 0.8114, 0.206, 0.2744], ["O", 0.1892, 0.8196, 0.4477], ["Zr", 0.4449, 0.6622, 0.0509], ["Ta", 0.1881, 0.8013, 0.609], ["Ta", 0.2194, 0.2807, 0.8734], ["O", 0.6795, 0.1228, 0.7281], ["O", 0.2939, 0.6212, 0.1777], ["O", 0.9274, 0.7573, 0.2514], ["O", 0.0948, 0.3767, 0.77], ["O", 0.5763, 0.5814, 0.951], ["Ta", 0.2961, 0.5192, 0.5018], ["Zr", 0.8398, 0.1353, 0.6616], ["O", 0.0295, 0.2688, 0.3406], ["Zr", 0.5192, 0.4022, 0.9413], ["O", 0.9984, 0.0135, 0.0603], ["O", 0.1334, 0.4314, 0.5059], ["Zr", 0.9257, 0.8797, 0.4744], ["O", 0.6366, 0.2984, 0.1981], ["O", 0.3942, 0.016, 0.0769], ["O", 0.705, 0.4083, 0.0056], ["O", 0.1823, 0.5586, 0.9606], ["O", 0.0146, 0.7375, 0.5512], ["O", 0.1592, 0.8773, 0.9954], ["Zr", 0.1304, 0.2879, 0.6015], ["O", 0.7568, 0.746, 0.8895], ["Zr", 0.9412, 0.576, 0.1818], ["Zr", 0.4633, 0.0923, 0.9239], ["O", 0.9547, 0.5703, 0.3656], ["O", 0.855, 0.4249, 0.201], ["O", 0.4045, 0.8382, 0.3769], ["O", 0.1642, 0.7934, 0.7753], ["Zr", 0.0924, 0.2873, 0.1816], ["Zr", 0.7524, 0.5798, 0.9637], ["O", 0.1619, 0.1316, 0.1752], ["O", 0.5831, 0.3943, 0.7779], ["O", 0.9301, 0.5045, 0.0062], ["Zr", 0.7435, 0.785, 0.2462], ["O", 0.1013, 0.1497, 0.9293], ["O", 0.5927, 0.7662, 0.5324], ["O", 0.2187, 0.1969, 0.7266], ["O", 0.7855, 0.642, 0.1191], ["O", 0.7849, 0.835, 0.4077], ["Ta", 0.5864, 0.2527, 0.7008], ["O", 0.2034, 0.6204, 0.6008], ["Ta", 0.8059, 0.4704, 0.6644], ["Zr", 0.3219, 0.0542, 0.6774], ["O", 0.1353, 0.3671, 0.9916], ["O", 0.159, 0.8618, 0.2217], ["O", 0.3422, 0.406, 0.3783], ["Zr", 0.6046, 0.5962, 0.4537], ["O", 0.5918, 0.7794, 0.0629], ["O", 0.9184, 0.1831, 0.8056], ["Ta", 0.1651, 0.7309, 0.9217], ["O", 0.4845, 0.2053, 0.3549], ["O", 0.7734, 0.1769, 0.4833], ["O", 0.0944, 0.483, 0.1822], ["O", 0.4314, 0.6025, 0.4769], ["O", 0.263, 0.3397, 0.1708], ["Ta", 0.3884, 0.2787, 0.4614], ["Zr", 0.2653, 0.7594, 0.2992], ["Zr", 0.1984, 0.048, 0.0382], ["O", 0.6402, 0.6637, 0.3057], ["O", 0.3386, 0.3914, 0.595], ["O", 0.9621, 0.0162, 0.3677], ["O", 0.3475, 0.3735, 0.8691], ["O", 0.8402, 0.9849, 0.8908], ["O", 0.3582, 0.9883, 0.8241], ["O", 0.3308, 0.7167, 0.9414], ["O", 0.6381, 0.4283, 0.4111], ["O", 0.2589, 0.1931, 0.5077], ["O", 0.9538, 0.254, 0.0776], ["Ta", 0.04, 0.4898, 0.8895], ["Ta", 0.7386, 0.8865, 0.9606], ["Ta", 0.7761, 0.307, 0.1188], ["O", 0.9844, 0.2073, 0.5582], ["O", 0.9447, 0.4957, 0.5916], ["O", 0.5402, 0.2369, 0.9641], ["O", 0.191, 0.6044, 0.3852], ["O", 0.7777, 0.17, 0.0172], ["O", 0.8426, 0.5068, 0.8148], ["O", 0.5383, 0.2735, 0.5488], ["Ta", 0.463, 0.8531, 0.522], ["Ta", 0.9266, 0.1272, 0.9607], ["O", 0.0422, 0.6331, 0.829], ["O", 0.5935, 0.9755, 0.9786], ["Ta", 0.2435, 0.4819, 0.1055], ["O", 0.7611, 0.3162, 0.6564], ["Zr", 0.6491, 0.2668, 0.3673], ["O", 0.8153, 0.877, 0.0993], ["O", 0.4098, 0.4876, 0.0562], ["O", 0.3533, 0.7962, 0.6251], ["O", 0.6201, 0.9269, 0.2436], ["O", 0.4534, 0.1765, 0.7525]]}, "structure_after_r2scan": {"lattice_angstrom": [[11.224, 0.204, 0.001], [0.204, 11.846, -0.373], [0.001, -0.373, 11.476]], "sites_fractional": [["Ta", 0.0189, 0.5781, 0.5222], ["Ta", 0.9359, 0.1562, 0.3905], ["O", 0.4435, 0.9935, 0.5474], ["O", 0.9203, 0.982, 0.5774], ["O", 0.177, 0.9534, 0.6158], ["O", 0.6717, 0.5864, 0.6557], ["O", 0.3941, 0.8122, 0.1535], ["Zr", 0.0139, 0.874, 0.1408], ["O", 0.035, 0.7172, 0.0585], ["O", 0.3106, 0.1695, 0.9486], ["Ta", 0.5079, 0.9167, 0.1215], ["O", 0.8203, 0.2183, 0.2842], ["O", 0.149, 0.8016, 0.4346], ["Zr", 0.4378, 0.6722, 0.034], ["Ta", 0.1716, 0.7943, 0.6082], ["Ta", 0.2033, 0.2741, 0.875], ["O", 0.6794, 0.1003, 0.7147], ["O", 0.2818, 0.6373, 0.1362], ["O", 0.936, 0.7714, 0.2637], ["O", 0.0957, 0.3805, 0.7566], ["O", 0.5757, 0.5806, 0.9342], ["Ta", 0.2939, 0.5102, 0.4779], ["Zr", 0.8489, 0.1224, 0.6544], ["O", 0.0442, 0.2622, 0.3443], ["Zr", 0.5337, 0.4101, 0.942], ["O", 0.999, 0.0286, 0.0709], ["O", 0.1184, 0.438, 0.4923], ["Zr", 0.9527, 0.8677, 0.4468], ["O", 0.6499, 0.3455, 0.2458], ["O", 0.391, 0.0244, 0.068], ["O", 0.6993, 0.4146, 0.0265], ["O", 0.1696, 0.5601, 0.9409], ["O", 0.9975, 0.7403, 0.5741], ["O", 0.1513, 0.8806, 0.9929], ["Zr", 0.1407, 0.2979, 0.5915], ["O", 0.7756, 0.7384, 0.896], ["Zr", 0.953, 0.5942, 0.186], ["Zr", 0.4638, 0.0858, 0.9013], ["O", 0.9651, 0.5885, 0.3753], ["O", 0.8864, 0.4322, 0.2091], ["O", 0.4085, 0.7943, 0.3733], ["O", 0.1459, 0.7935, 0.7706], ["Zr", 0.0885, 0.3171, 0.1874], ["Zr", 0.7553, 0.5866, 0.9676], ["O", 0.1688, 0.1586, 0.1704], ["O", 0.6028, 0.4043, 0.7726], ["O", 0.9275, 0.5221, 0.0108], ["Zr", 0.7359, 0.7865, 0.2646], ["O", 0.0984, 0.154, 0.9316], ["O", 0.5985, 0.7638, 0.5495], ["O", 0.2032, 0.1939, 0.7225], ["O", 0.7814, 0.6488, 0.132], ["O", 0.7849, 0.8457, 0.4186], ["Ta", 0.5926, 0.2395, 0.7213], ["O", 0.1876, 0.616, 0.5837], ["Ta", 0.7575, 0.4541, 0.6696], ["Zr", 0.3121, 0.0537, 0.6596], ["O", 0.1087, 0.375, 0.978], ["O", 0.1658, 0.8814, 0.2224], ["O", 0.3427, 0.376, 0.3747], ["Zr", 0.6195, 0.5954, 0.4837], ["O", 0.5866, 0.7865, 0.0418], ["O", 0.9081, 0.1732, 0.8136], ["Ta", 0.1503, 0.7312, 0.9182], ["O", 0.5115, 0.198, 0.3619], ["O", 0.7837, 0.1558, 0.478], ["O", 0.1086, 0.5002, 0.1717], ["O", 0.4486, 0.5631, 0.4988], ["O", 0.2649, 0.3487, 0.1467], ["Ta", 0.3957, 0.2613, 0.4687], ["Zr", 0.2604, 0.7539, 0.2844], ["Zr", 0.1987, 0.0556, 0.0429], ["O", 0.6584, 0.6578, 0.3335], ["O", 0.3132, 0.3747, 0.59], ["O", 0.9726, 0.0065, 0.3369], ["O", 0.3306, 0.3803, 0.9105], ["O", 0.8425, 0.9813, 0.9039], ["O", 0.3741, 0.9799, 0.8008], ["O", 0.3229, 0.713, 0.917], ["O", 0.6994, 0.4293, 0.4906], ["O", 0.2675, 0.1709, 0.5063], ["O", 0.9527, 0.2596, 0.0847], ["Ta", 0.0192, 0.495, 0.8722], ["Ta", 0.7426, 0.8814, 0.9657], ["Ta", 0.7814, 0.3228, 0.1438], ["O", 0.9929, 0.2033, 0.5534], ["O", 0.9066, 0.4999, 0.6019], ["O", 0.5597, 0.238, 0.897], ["O", 0.247, 0.5971, 0.3584], ["O", 0.7659, 0.1831, 0.0372], ["O", 0.8403, 0.4835, 0.8177], ["O", 0.5415, 0.2782, 0.5633], ["Ta", 0.4582, 0.8371, 0.521], ["Ta", 0.9158, 0.1308, 0.9697], ["O", 0.0203, 0.6389, 0.8234], ["O", 0.5962, 0.981, 0.9781], ["Ta", 0.2546, 0.4786, 0.0686], ["O", 0.7582, 0.2894, 0.6639], ["Zr", 0.6689, 0.2718, 0.3994], ["O", 0.8095, 0.8816, 0.1117], ["O", 0.4316, 0.4999, 0.0681], ["O", 0.3441, 0.7777, 0.6144], ["O", 0.6032, 0.9211, 0.2514], ["O", 0.4408, 0.1687, 0.729]]}, "run_times": ["r²SCAN and HSE06 on the channel's crystal in our DFT code (8 atoms): 26 s on 16 vCPUs (Intel Xeon).", "melt, quench and vibrations of the glass with PET-MAD, 6 runs (104 atoms): 978 to 2,252 s each on 4 vCPUs (AMD EPYC, Intel Xeon).", "r²SCAN relaxation of the glass in our DFT code, 6 runs (104 atoms): 138 to 628 s each on 16 vCPUs (AMD EPYC, Intel Xeon).", "levels of the glass in our DFT code, once with HSE06 and twice with dielectric-dependent PBE0, 6 runs (104 atoms): 210 to 450 s each on 16 vCPUs (AMD EPYC).", "melt and quench of the insulator on the channel with PET-MAD, 10 runs (208 atoms): 458 to 1,160 s each on 16 vCPUs (AMD EPYC, Intel Xeon).", "r²SCAN relaxation of the stack in our DFT code, 10 runs (208 atoms): 94 to 381 s each on 16 vCPUs (AMD EPYC, Intel Xeon)."]}